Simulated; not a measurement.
{"formula": "CaAgBi", "space_group": "P-62m", "property": "Bader charges", "method": {"name": "r²SCAN+rVV10, with Bader's analysis of the density", "program": "our DFT code", "known_error": "In our tests on over 100 crystals, our DFT code's and VASP's mean charges of an element differed by 0.01 e in the median, and by about 0.3 e at most, in perchlorates, where our DFT code's match a calculation with all the electrons."}, "notes": ["Sites are numbered by element in the order of the structure's list, and are given only where an element's atoms differ by 0.05 e or more.", "A Bader charge is not an oxidation state: in a salt it's usually smaller, and in an alloy it also counts how the atoms share the space.", "Our own script averages the atoms' charges, and gives any maximum of the density on a bond between two like atoms of a non-metal or metalloid to those atoms.", "Electrons between the atoms, as in an electride, count as an atom's unless the density has a maximum there.", "The values leave out spin–orbit coupling."], "caution": "The crystal's structure or ground state is in some doubt; see the notes after the results.", "structure": {"cell": {"a": 7.636, "c": 4.616}, "sites": [["Ca", "3f", 0.4212, 0, 0], ["Ag", "3g", 0.7552, 0, 0.5], ["Bi", "1a", 0, 0, 0], ["Bi", "2d", "1/3", "2/3", 0.5]], "relaxed_in": "r²SCAN+rVV10", "starting_structure": "a calculated one from the Open Quantum Materials Database"}, "values": {"mean_charges_e": {"Ca": 1.39, "Ag": -0.28, "Bi": -1.11}, "charges_of_unlike_sites_e": {"Bi1": -0.79, "Bi2": -1.27}, "mean_basin_volumes_Å3": {"Ca": 15.1, "Ag": 24.5, "Bi": 38.0}}, "ground_state": {"method": "r²SCAN+rVV10", "program": "our DFT code", "energy_above_hull_meV_per_atom": 0, "magnetic_order": "none"}, "notes_on_the_results": {"notes": ["The remaining notes are on the crystal's structure and ground state.", "The ground state's bands, in r²SCAN+rVV10, touch or overlap only slightly, and that functional can close a real gap."]}, "run_times": {"this_property": ["Our DFT code, r²SCAN+rVV10 single point with Bader charges (9 atoms, 200 k-points): 30 s on 4 vCPUs (Intel Xeon)."]}}